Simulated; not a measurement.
{"title": "Diffusion of Zn through TiC, by C vacancies", "series": ["Guests in TiC, on the C site", "Zn in conducting carbides, on a non-metal's site"], "method": "Plane-wave PAW DFT in our DFT code, in a neutral periodic cell of the ideal crystal, of fixed size, at 0 K, with no zero-point energy or spin–orbit coupling. The learned potential PET-OMat-S 1.0 proposed starting structures, and gives none of the values. r²SCAN relaxed them with quicker settings: a 2×2×2 k-mesh, a smearing of 0.2 eV, coarser grids, larger cores for a host's late metals, and plane waves that fade out around 390 eV. r²SCAN's energies are single points at those structures, on a 6×6×6 mesh (interpolated from a coarser one) with that cutoff at 390 eV and a search for lower electronic and magnetic states, and are extrapolated from a smearing of 0.1 eV to none. PBEsol, RPBE and optB86b-vdW gave single points on the coarse mesh, with spin only where r²SCAN has moments and with those structures stretched to each one's own lattice, and take r²SCAN's correction for the mesh.", "search": "The potential found 9 forms and tried 55 paths between them. r²SCAN then made 9 relaxations, screened the saddles that could matter by single points, and made 2 climbing-image elastic bands, from bent starts. No saddle's vibrations were calculated. The search allows one vacancy, within 5.6 Å of the guest, and at most one host atom on a wrong site, so it leaves out clusters of vacancies. This is diffusion through the perfect lattice, while in a real film grain boundaries are often much faster.", "definitions": "The migration barrier is the highest saddle of the lowest path found on which the guest can travel without end, over the defect's lowest form. The pair has to travel as a whole, so the vacancy must also get round the guest, or leave it and come back. A binding energy is positive where the two attract. The activation energies are the highest saddle over the lone guest on its site, with and without the cost of making the vacancy, and hold at low temperature while few guests are paired. But where a vacancy costs less than the binding energy, most guests on these sites are paired in equilibrium, so the one with equilibrium vacancies counts from the pair, and equals the migration barrier. Clusters aren't allowed for. A guest that prefers another sort of site has to pay that difference too. A removed host atom goes to a reservoir at either of two limits. Each is where the host meets that pure element (hexagonal close-packed Ti; diamond) or, if that comes first, where the other element's vacancies cost nothing. Each method has its own limits, which are named as in r²SCAN. These are outer bounds, which ignore antisites, the host's other compounds and any that the guest would form. A relaxation volume is by how much the defect would swell a free crystal, and directions are on the conventional cell's three axes.", "known_errors": "Against measurements, the main method's activation energies with equilibrium vacancies, taken at a pure element's chemical potential or midway between the two and not at these records' narrower limits, were 51% off on average (2.25 eV, and at worst 101% too high, for Mo in MoSi₂) for 10 cases in TiC, ZrC, NbC, NiAl, MoSi₂, TiSi₂, CoSi₂ and TiN, and 9 were too high. That misses our mark for the values. The other functionals erred alike. The cell's size and the search's limits explain a part. The rest, which wasn't tested, is probably that real samples are off stoichiometry, and diffuse by clusters of defects or along boundaries. So diffusion in a real film may be many decades faster. The barrier wasn't checked apart from the other terms. In tests, a final mesh 1.6 times as dense moved 9 barriers by 0.01 eV on average (0.4% of their size, and 0.03 eV at most), and 21 vacancies' formation energies by 0.03 eV on average (1.4% of their size, and 0.13 eV at most). Cells of twice the size moved 14 barriers by 0.09 eV on average (3.0% of their size, and 0.39 eV at most), and 12 vacancies' formation energies by 0.07 eV on average (2.3% of their size, and 0.29 eV at most). VASP in our DFT code's place moved 7 barriers by 0.01 eV on average (0.3% of their size, and 0.02 eV at most), and 4 vacancies' formation energies by 0.01 eV on average (0.3% of their size, and 0.02 eV at most). The search can miss a lower path or form. Of 53 routes that a test searched again, twice as hard and with other potentials, 4 ended with a saddle or a resting form over 0.1 eV lower, and 2 with one that much higher, by up to 23% of the barrier. Binding energies are less sure in proportion. The denser mesh moved 7 of them by 0.03 eV on average (9% of their size, and 0.06 eV at most), and the larger cells moved 10 by 0.04 eV (10%, and 0.14 eV at most).", "host": {"name": "TiC", "structure": "rock salt", "space_group": "Fm-3m (225)", "r²SCAN lattice constants, Å": [4.328, 4.328, 4.328], "r²SCAN bulk modulus, GPa": 263, "supercell": "128 sites, at least 12.24 Å from their images", "formation energy, eV per atom": {"r²SCAN": -1.04, "PBEsol": -0.93, "RPBE": -0.88, "optB86b-vdW": -0.97}, "r²SCAN mean Bader charges, e": {"Ti": 1.79, "C": -1.79}, "r²SCAN chemical potentials, in eV from the pure elements'": {"Ti-rich (where C vacancies cost nothing)": {"Ti": -1.29, "C": -0.8}, "C-rich": {"Ti": -2.09, "C": 0.0}}}, "values": {"migration barrier, eV": {"r²SCAN": 2.86, "PBEsol": 2.81, "RPBE": 2.62, "optB86b-vdW": 2.86}, "vacancy's formation energy, eV": {"against pure C": {"r²SCAN": 0.8, "PBEsol": 0.67, "RPBE": 0.5, "optB86b-vdW": 0.86}, "Ti-rich (where C vacancies cost nothing)": {"r²SCAN": 0.0, "PBEsol": 0.0, "RPBE": 0.0, "optB86b-vdW": 0.0}, "C-rich": {"r²SCAN": 0.8, "PBEsol": 0.67, "RPBE": 0.5, "optB86b-vdW": 0.86}}, "activation energy with equilibrium vacancies, eV": {"Ti-rich (where C vacancies cost nothing)": {"r²SCAN": 2.86, "PBEsol": 2.81, "RPBE": 2.62, "optB86b-vdW": 2.86}, "C-rich": {"r²SCAN": 3.56, "PBEsol": 3.38, "RPBE": 3.01, "optB86b-vdW": 3.62}}, "binding energy of the lowest pair, eV": {"r²SCAN": 0.1, "PBEsol": 0.1, "RPBE": 0.1, "optB86b-vdW": 0.1}, "activation energy at a fixed concentration of vacancies, eV": {"r²SCAN": 2.76, "PBEsol": 2.71, "RPBE": 2.51, "optB86b-vdW": 2.76}, "r²SCAN binding energy of a pair 5.3 Å apart, eV": 0.1, "the path's highest hop that moves the guest": {"in which": "the guest moves 2.91 Å", "its top over the lowest pair, eV": {"r²SCAN": 1.49, "PBEsol": 1.65, "RPBE": 1.52, "optB86b-vdW": 1.71}}, "directions": "That barrier is for travel in all three dimensions.", "agreement": "r²SCAN, PBEsol, RPBE and optB86b-vdW put the migration barrier from 2.62 to 2.86 eV, a spread of 8% of r²SCAN's value."}, "rates": {"about": "Each is log₁₀ of a rate in s⁻¹, as ν exp(−E/kT) with that functional's energy. ν is 17 THz, the frequency in a sine-shaped well of the limiting hop's r²SCAN height, length and mass. That leaves out the entropy and the number of equivalent hops, which can add two or more decades, and an error of 0.1 eV is 0.75 decades at 400 °C.", "one pair's passages over the highest saddle": {"100 °C": {"r²SCAN": -25.4, "PBEsol": -24.7, "RPBE": -22.1, "optB86b-vdW": -25.3}, "400 °C": {"r²SCAN": -8.2, "PBEsol": -7.8, "RPBE": -6.3, "optB86b-vdW": -8.1}, "800 °C": {"r²SCAN": -0.2, "PBEsol": 0.0, "RPBE": 1.0, "optB86b-vdW": -0.2}}}, "the lowest form, in r²SCAN": {"form": "The guest is on a site of C, 0.02 Å from its centre. Empty site: C (5.3 Å from the guest).", "guest's nearest atoms' distances, Å": {"Ti": [2.38, 2.39, 2.39, 2.39, 2.39, 2.4], "C": [3.04, 3.05, 3.05, 3.05, 3.05, 3.06, 3.06, 3.06, 3.07, 3.07, 3.07, 3.07]}, "guest's moment, μB": 0.0, "relaxation volume, Å³": 11.8, "atoms around the guest (x y z from it, Å)": "Ti 0.01 0.01 2.38; Ti -0.02 2.39 -0.04; Ti 2.39 -0.02 -0.04; Ti -2.39 -0.01 -0.02; Ti 0.00 -2.39 -0.02; Ti 0.00 0.00 -2.40; C -2.16 0.00 2.14; C 0.00 -2.17 2.14; C 2.16 2.15 0.00; C 0.01 2.16 2.16; C 2.16 0.01 2.16; C -2.16 -2.16 -0.02; C -2.17 2.16 -0.02; C 2.16 -2.17 -0.02; C -2.16 0.00 -2.18; C 0.00 -2.16 -2.18; C 0.00 2.16 -2.18; C 2.16 -0.01 -2.18"}, "the highest saddle, in r²SCAN": {"on a hop in which": "an atom of C moves 1.89 Å", "that atom's nearest atoms' distances, Å": {"Ti": [2.01, 2.02, 2.05], "C": [2.07], "Zn": [2.08]}, "guest's nearest atoms' distances, Å": {"C": [2.08], "Ti": [2.35, 2.38, 2.38, 2.39, 2.43, 2.44]}, "guest's Bader charge, e": -0.34, "guest's Bader volume, Å³": 13.5, "guest's moment, μB": 0.0, "relaxation volume, Å³": 16.3, "atoms around the guest (x y z from it, Å)": "C -1.43 0.66 1.36; Ti 0.23 -0.05 2.34; Ti -2.36 -0.07 -0.29; Ti 0.10 2.38 -0.15; Ti 0.11 -2.38 -0.10; Ti 2.43 0.02 -0.08; Ti 0.09 0.00 -2.44; C -2.04 2.09 0.00; C 0.09 -2.12 2.08; C -2.07 -2.15 -0.09; C 2.26 0.03 2.09; C -2.09 0.00 -2.31; C 0.09 2.18 -2.22; C 2.24 2.17 -0.07; C 2.26 -2.16 -0.09; C 0.10 -2.16 -2.26; C 2.26 0.01 -2.25"}, "path": {"about": "Energies here are r²SCAN's with the quicker settings, over form A, which is the lowest with the final ones. These hops can be repeated without end, and each round advances the guest by 1.53 Å along [1 0 -1] on average.", "forms": {"A": {"energy, eV": 0.0, "form": "The guest is on a site of C, 0.02 Å from its centre. Empty site: C (5.3 Å from the guest)."}, "B": {"energy, eV": 0.22, "form": "The guest is on a site of C, 0.08 Å from its centre. Empty site: C (3.0 Å from the guest)."}, "C": {"energy, eV": 2.06, "form": "The guest is on a site of C, 0.02 Å from its centre. Empty or shared sites: C (3.1 Å from the guest), C (3.1 Å from the guest). An atom of C (2.0 Å from the guest) lies off the sites, 1.47 Å from an atom of C."}}, "hops": [{"from": "B", "to": "C", "in which": "an atom of C moves 1.89 Å", "top, eV": 2.88}, {"from": "C", "to": "B", "in which": "an atom of C moves 1.89 Å", "top, eV": 2.88}, {"from": "B", "to": "B", "in which": "the guest moves 2.91 Å", "top, eV": 1.51}]}, "run_times": ["r²SCAN relaxation of the perfect supercell, in our DFT code (128 atoms): 61 s on 16 vCPUs (AMD EPYC).", "r²SCAN single points at the full cutoff, on the fine mesh with a search for lower electronic states, and on the coarse mesh, in our DFT code, 6 runs (127 to 128 atoms): 245 to 488 s each on 32 vCPUs (AMD EPYC, Intel Xeon).", "single points in PBEsol, RPBE, optB86b-vdW, in our DFT code, 4 runs (127 to 128 atoms): 92 to 574 s each on 8 vCPUs (AMD EPYC).", "relaxations of a reference crystal or molecule in each functional, in our DFT code, 8 runs (2 to 8 atoms): 4 to 12 s each on 8 vCPUs (AMD EPYC).", "a search for forms and paths with the learned potential PET-OMat-S 1.0, which only proposes structures (127 atoms): 815 s on 8 vCPUs (AMD EPYC).", "a stretch of the search for the lowest path, which is many r²SCAN relaxations and elastic bands, in our DFT code (127 atoms): 2,125 s on 16 vCPUs (Intel Xeon).", "a search for single sites' forms with the learned potential PET-OMat-S 1.0, which only proposes structures, 2 runs (127 to 128 atoms): 96 to 354 s each on 4 vCPUs (AMD EPYC).", "r²SCAN relaxations of one site, in our DFT code, 2 runs (127 to 128 atoms): 51 to 86 s each on 8 vCPUs (AMD EPYC)."]}